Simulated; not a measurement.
{"formula": "PbLa2Br8", "space_group": "C2/m", "property": "relaxed structure and formation energy", "method": {"name": "r²SCAN+rVV10", "program": "dft", "known_error": "On layered crystals in our tests, it missed measured formation enthalpies by 0.08 eV per atom and volumes by 1.9% on average. Its competing phases and elements may have used any of our builds. Put on one zero, their energies agreed within 0.13 meV per atom in nine of ten, but about one magnetic run in fifty ended in another state."}, "notes": ["The values with spin–orbit coupling rest on a further run, with no atom moved. All the others leave it out. In our tests on four compounds of Pb, formation energies lay 0.12 eV per atom below measured enthalpies on average without the coupling, and 0.03 below with it.", "The hull is built from a list of measured and predicted phases of these elements, in the same method. Most of those were relaxed by a learned potential and then loosely by DFT, which in a few left the potential's cell as it was.", "Without spin–orbit coupling, which lowers free atoms of Tl, Pb, Bi and Po, the cohesive energy is too high.", "A label such as Br1 counts that element's sites, in the structure's order.", "Our list of phases has no other structure of this formula, so none was compared.", "Without spin–orbit coupling, the gap in r²SCAN+rVV10 of a halide of Tl or Pb is typically about 10% too narrow.", "With spin–orbit coupling a gap in r²SCAN+rVV10 is usually too narrow, so it needn't be nearer the real one than the gap without."], "values": {"formation_energy_eV_per_atom": -1.916, "energy_above_hull_meV_per_atom": 45, "cohesive_energy_eV_per_atom": 4.04, "band_gap_eV": 3.13, "gap_is_direct": false, "least_direct_gap_eV": 3.19, "density_g_per_cm3": 5.18, "volume_Å3_per_atom": 32.75, "magnetic_order": "none", "formation_energy_with_spin_orbit_eV_per_atom": -1.888, "band_gap_with_spin_orbit_eV": 2.81, "least_direct_gap_with_spin_orbit_eV": 2.85, "dimensions_of_bonding": 2, "is_polar": false, "nearest_neighbours_Å": {"La–Br": 2.95, "Pb–Br": 2.99}, "neighbours": {"Pb": "6 Br (4 at 2.99 and 2 at 3.07 Å) [PbBr₆ octahedron, angles 78 to 102°]", "La": "8 Br at 2.95 to 3.19 Å", "Br1": "2 La at 2.95 Å (93° apart)", "Br2": "1 Pb at 3.07 Å and 2 La at 3.13 Å", "Br3": "3 La (2 at 3.10 and 1 at 3.19 Å)", "Br4": "2 Pb at 2.99 Å and 1 La at 3.13 Å"}, "lowest_mixture_of_other_formulas": [{"formula": "LaBr3", "space_group": "P6_3/m", "share_of_atoms": 0.727, "formation_energy_eV_per_atom": -2.301, "structure_is_from": "the Materials Project"}, {"formula": "PbBr2", "space_group": "Pnma", "share_of_atoms": 0.273, "formation_energy_eV_per_atom": -1.055, "structure_is_from": "the Materials Project"}], "energy_above_that_mixture_meV_per_atom": 45}, "structure": {"cell": {"a": 21.67, "b": 4.293, "c": 7.744, "beta": 90.05}, "sites": [["Pb", "2a", 0, 0, 0], ["La", "4i", 0.3386, 0, 0.6699], ["Br", "4i", 0.1088, 0, 0.5462], ["Br", "4i", 0.1407, 0, 0.0411], ["Br", "4i", 0.2646, 0, 0.3137], ["Br", "4i", 0.481, 0, 0.7358]], "relaxed_in": "r²SCAN+rVV10", "before_relaxation": {"source": "a calculated one from the Alexandria database", "space_group": "C2/m", "cell": {"a": 22.819, "b": 4.305, "c": 8.491, "beta": 96.51}, "sites": [["Pb", "2a", 0, 0, 0], ["La", "4i", 0.3404, 0, 0.6631], ["Br", "4i", 0.1142, 0, 0.5282], ["Br", "4i", 0.1352, 0, 0.066], ["Br", "4i", 0.2585, 0, 0.3306], ["Br", "4i", 0.4799, 0, 0.747]]}}, "notes_on_the_results": {"notes": ["DFT reaches this structure both by itself and after a learned potential has taken the relaxation's first steps. No distortion of lower symmetry was looked for, except any that an order of spins or orbitals brings, so the crystal may be unstable against one.", "Through its 6 Br, Pb shares edges with 2 Pb and 4 La. Through its 8 Br, La shares faces with 2 La, and edges with 2 Pb and 2 La.", "The strongest bonds, judged by their lengths, form layers, and the shortest contact between those is Br–Br at 3.75 Å.", "The formation energy is relative to fcc Pb, double hcp La and solid Br₂.", "No moments survive from a start with parallel spins.", "The band gap is indirect, from the zone-boundary point k = (1, 0, 0) to Γ. At their nearest, the two edges' k-points lie 0.29 Å⁻¹ apart. The least direct gap lies at a point near k = (0.6, 0, 0.15). Here k is in the reciprocal axes of the conventional cell."]}, "run_times": {"relaxation_and_ground_state": ["The learned potential PET-MAD, first guess at the structure, which DFT may not use (11 atoms): 12 s on 4 vCPUs (AMD EPYC).", "r²SCAN+rVV10 single point, 3 runs (11 atoms): from 9 s (25 k-points) to 32 s (36 k-points, spin-polarised) on 4 vCPUs (Intel Xeon), summing to 64 s.", "r²SCAN+rVV10 relaxation, 4 runs (11 atoms): from 6 s (25 k-points, 2 steps) to 15 s (36 k-points, 7 steps) on 16 vCPUs (Intel Xeon), summing to 40 s.", "r²SCAN+rVV10 single point with band energies, 2 runs (11 atoms, 36 k-points): 5 s (bands at 29 k-points) and 14 s (bands at 63 k-points) on 16 vCPUs.", "r²SCAN+rVV10+SOC single point with band energies, 2 runs (11 atoms, 25 k-points): 15 s (with a search for the band edges over many further k-points) and 25 s (bands at 11 k-points) on 16 vCPUs (Intel Xeon).", "Together these used 31 vCPU-minutes."]}}